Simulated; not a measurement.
{"formula": "SrMnOS", "space_group": "Cmc2_1", "property": "spontaneous polarisation and its reversal", "method": {"name": "r²SCAN, by the Berry phase along a path from a relaxed non-polar structure, at 0 K", "program": "The DFT code, with our own scripts for that structure, the path, the branch and the barrier", "known_error": "In our tests on 22 ferroelectric phases, the polarisation at 0 K was typically 28% from the one measured at finite temperature and usually too high, by half or more in all five with barriers under 5 meV per atom. At worst it was 6.6 times the measured one in SrBi₂Ta₂O₉ and 3.5 times in Sn₂P₂S₆, or 1.9 and 2.3 times other published values, which we took up only after seeing those misses. No measurement tests the barrier or the field."}, "notes": ["The polarisation by this route is the change from the reference, a non-polar structure halfway to the reversed crystal, on the one branch that the Berry phase follows over 7 points of a path from there to the crystal, which are interpolated and not relaxed. It is the charge that this route carries, and one that moves other atoms, or turns whole molecules, can give another size or the opposite sign.", "The reference was relaxed with its symmetry held, and is given with its own axes, origin and order of sites.", "The shifts of the crystal's sites run from the reference to the crystal, and are measured from the mean of the O atoms.", "The reference is the top of the path. Another route could be easier.", "The ideal field comes from the path's steepest slope of the energy against the polarisation, with the whole crystal turning over at once. Real crystals switch at far lower fields, by moving the walls between domains, if they don't break down first.", "Of six far references that were found, DFT was given only the two that a learned potential, PET-OMat, chose after relaxing each itself. No value here is the potential's.", "References were sought only in the cell of the crystal's magnetic order. An antipolar order that needs a larger cell wasn't tried, and could lie far lower, even below the crystal.", "The remaining notes are on the crystal's structure and ground state.", "r²SCAN can choose the wrong magnetic order, or give one to a crystal that really has none."], "caution": "Some of these results are doubtful; see the notes after them.", "structure": {"cell": {"a": 3.963, "b": 13.534, "c": 6.007}, "sites": [["Sr", "4a", 0, 0.1576, 0], ["Mn", "4a", 0, 0.4367, 0.0796], ["O", "4a", 0, 0.4396, 0.4113], ["S", "4a", 0, 0.1657, 0.4968]], "relaxed_in": "r²SCAN", "starting_structure": "a calculated one from the Open Quantum Materials Database"}, "values": {"spontaneous_polarisation_μC_per_cm2": null, "switching_barrier_upper_bound_meV_per_atom": 139, "polar_well_depth_upper_bound_meV_per_atom": 116, "ideal_switching_field_upper_bound_MV_per_cm": 44.0, "polarisation_by_this_route_μC_per_cm2": 39.7, "its_components_along_the_axes_μC_per_cm2": {"c": 39.7}, "quanta_between_branches_μC_per_cm2": {"c": 59.8}, "shifts_along_the_polarisation_Å": {"Sr": 0.53, "Mn": 1.01, "O": 0.0, "S": 0.51}, "reference_band_gap_eV": 2.34, "reference_energy_above_the_crystal_meV_per_atom": 139, "reference_structure": {"space_group": "Cmcm", "cell": {"a": 3.948, "b": 14.138, "c": 5.931}, "sites": [["Sr", "4c", 0, 0.1592, 0.25], ["Mn", "4c", 0, 0.4345, 0.25], ["O", "4c", 0, 0.567, 0.25], ["S", "4c", 0, 0.8342, 0.25]]}}, "ground_state": {"method": "r²SCAN", "program": "dft", "energy_above_hull_meV_per_atom": 4, "magnetic_order": "antiferromagnetic"}, "notes_on_the_results": {"notes": ["The polarisation is given as this route's and not as the crystal's, since another route gives a different one, and might be the easier if the paths were relaxed.", "The path has a gap at every point that was calculated.", "The search went on to far references, which take a large shear, or a shift of over 1.2 Å for some atom or 0.56 Å as a root mean square. Their paths' values are printed only for comparison, since a real crystal may well not switch by so long a route.", "A far one, in space group Cmcm, lies 116 meV per atom above the crystal, which is lower than any near one, and so sets the depth of the polar well. Its unrelaxed path's barrier is 116 meV per atom, and it carries 20.0 μC/cm².", "A far one, in space group Pmma, lies 184 meV per atom above the crystal. Its unrelaxed path's barrier is 184 meV per atom, and it carries 39.7 μC/cm².", "The remaining notes are on the crystal's structure and ground state.", "Without a U, the gap in r²SCAN of a compound with moments on an open d shell can be several times too narrow."]}, "run_times": {"this_property": ["r²SCAN relaxation, 5 runs (16 atoms, spin-polarised): from 6 s (36 k-points, 2 steps) to 13 s (36 k-points, 7 steps) on 16 vCPUs (AMD EPYC), summing to 52 s.", "r²SCAN single point, 3 runs (16 atoms, spin-polarised): from 11 s to 13 s (both of those: 120 k-points) on 16 vCPUs (AMD EPYC), summing to 35 s.", "r²SCAN single point with band energies, 7 runs (16 atoms, spin-polarised): from 11 s (120 k-points, bands at 8 k-points) to 27 s (144 k-points, bands at 92 k-points) on 16 vCPUs (AMD EPYC), summing to 1.9 min.", "r²SCAN single point with Berry-phase polarisation, 26 runs (16 atoms, 80 k-points, spin-polarised): 8 to 18 s each on 16 vCPUs, summing to 4.9 min.", "The learned potential PET-OMat, screening of polarisation-switching paths (16 atoms, 6 paths): 20 s on 4 vCPUs (Intel Xeon).", "Together these used 2.2 vCPU-hours."]}}